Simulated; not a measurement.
{"formula": "AgCdCl4", "space_group": "P2_1/c", "property": "orbital make-up of the electronic states", "method": {"name": "r²SCAN+rVV10, with Löwdin's projections of the states", "program": "our DFT code", "known_error": "In our tests on 61 crystals, our DFT code and VASP agreed within 0.05 eV on a centre and 1 point on a share nine times in ten, but another choice of orbitals often changes a share by 10 to 60% of itself, and typically moves a centre by 0.1 eV, or by 0.3 for an early metal's d and 0.7 for a metal's p."}, "notes": ["Our DFT code projects the states on free atoms' orbitals, made orthogonal by Löwdin's method, and our own script averages over energy, so counts and shares are approximate.", "A shell's centre is the mean energy of the middle 80% of its filled states, over all its element's atoms, and its marks are the means around their 10% and 90% points. Its count includes its share of the bonds, so a formally empty shell has one too.", "In our tests against measurement (in arXiv:1505.05245 and arXiv:2007.11150), r²SCAN put the d states of Zn and Cd 1.6 to 3.2 eV too high.", "Energies are from the valence-band top, and states are counted down to −12 eV, or −17 for Cd 4d and Cl 3p. A shell may have gaps between its marks, so its centre is a mean and needn't be a level. Weight in a distant band can pull a mark far out, and the centre too.", "The shares of the highest filled and the lowest empty state are means over any states that are degenerate with them. Those within 0.3 eV can differ, since a flatter band nearby can outweigh that state.", "The rest of the states lies in shells that aren't named, such as most elements' outer s, or in no orbital, as between the atoms. Most metals' empty p shells aren't projected on, so their neighbours' counts and shares take in part of that weight.", "The remaining notes are on the crystal's structure and ground state.", "Without a U, the gap in r²SCAN+rVV10 of a compound with moments on an open d shell can be several times too narrow.", "r²SCAN+rVV10 can choose the wrong magnetic order, or give one to a crystal that really has none."], "values": {"filled_shells": {"Ag 4d": {"electrons_per_atom": 9.5, "centre_eV": -3.19, "lower_mark_eV": -4.6, "upper_mark_eV": -1.2}, "Cd 4d": {"electrons_per_atom": 10.0, "centre_eV": -7.28, "lower_mark_eV": -7.4, "upper_mark_eV": -6.7}, "Cl 3p": {"electrons_per_atom": 5.5, "centre_eV": -2.35, "lower_mark_eV": -4.3, "upper_mark_eV": -0.8}}, "shares_within_0.3_eV_of_the_valence_band_top_percent": {"Cl 3p": 71, "Ag 4d": 27, "the rest": 1}, "shares_within_0.3_eV_of_the_conduction_band_bottom_percent": {"Cl 3p": 63, "Ag 4d": 35, "the rest": 2}, "shares_of_the_highest_filled_state_percent": {"Cl 3p": 72, "Ag 4d": 26, "the rest": 1}, "shares_of_the_lowest_empty_state_percent": {"Cl 3p": 61, "Ag 4d": 36, "the rest": 2}}, "structure": {"cell": {"a": 6.466, "b": 3.884, "c": 12.987, "beta": 118.08}, "sites": [["Ag", "2a", 0, 0, 0], ["Cd", "2d", 0.5, 0, 0.5], ["Cl", "4e", 0.2028, 0.0036, 0.8773], ["Cl", "4e", 0.2954, 0.5803, 0.1285]], "relaxed_in": "r²SCAN+rVV10", "starting_structure": "a calculated one from the Alexandria database"}, "ground_state": {"method": "r²SCAN+rVV10", "program": "our DFT code", "energy_above_hull_meV_per_atom": 17, "magnetic_order": "antiferromagnetic"}, "run_times": {"this_property": ["Our DFT code, r²SCAN+rVV10 single point with density of states (24 atoms, 72 k-points, 350-point k-mesh for the density of states, spin-polarised): 51 s on 16 vCPUs (AMD EPYC)."]}}